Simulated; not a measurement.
{"formula": "V9W4", "space_group": "R-3m", "property": "electric field gradients and quadrupole couplings", "method": {"name": "r²SCAN", "program": "dft", "known_error": "In our tests on 74 crystals, none a known magnet or with a U, 83 quadrupole couplings lay typically 10% from the measured ones, but small ones can be far off, and in four salts with nearly degenerate d orbitals Fe's Mössbauer splittings were mostly 1.6 to 3 times too large."}, "notes": ["The gradients are for atoms at rest. Vzz is the tensor's principal value of largest size. A coupling is the size of eQVzz/h, for the isotope's tabulated quadrupole moment Q (Stone, IAEA, INDC(NDS)-0833, 2021). A site's number counts its element's sites in the structure's order.", "Spin–orbit coupling is left out, which can move the gradients at and beside W. In our tests it moved some heavy elements' by next to nothing, and Bi's in Bi₂Se₃ by over half.", "We haven't compared a gradient at W1 and W2 with measurement, so the known error doesn't cover it.", "The gradients are those of the magnetic state, whose order, uneven filling of the orbitals or slight distortion can give a site a gradient or an asymmetry that the structure's symmetry forbids. Where it makes a site's atoms differ, the largest is given. An NQR line leaves out the hyperfine field of that order, which would split it.", "The remaining notes are on the crystal's structure and ground state.", "r²SCAN can give a metal moments that are too large, or that the real one lacks, and can choose the wrong order."], "caution": "Some of these results are doubtful; see the notes after them.", "structure": {"cell": {"a": 4.888, "c": 26.647}, "sites": [["V", "3a", 0, 0, 0], ["V", "6c", 0, 0, 0.457], ["V", "18h", 0.1652, 0.8348, 0.743], ["W", "6c", 0, 0, 0.1676], ["W", "6c", 0, 0, 0.3519]], "relaxed_in": "r²SCAN", "starting_structure": "a calculated one from the Open Quantum Materials Database"}, "values": {"sites": {"V1": {"Vzz_1e21_V_per_m2": 1.86, "asymmetry": 0.0, "Vzz_axis": "along c", "isotope": "51V", "quadrupole_coupling_size_MHz": 2.33, "highest_NQR_line_MHz": 0.5}, "V2": {"Vzz_1e21_V_per_m2": 1.68, "asymmetry": 0.01, "Vzz_axis": "along c (towards a neighbouring V)", "isotope": "51V", "quadrupole_coupling_size_MHz": 2.12, "highest_NQR_line_MHz": 0.454}, "V3": {"Vzz_1e21_V_per_m2": 2.4, "asymmetry": 0.61, "Vzz_axis": "at right angles to c", "isotope": "51V", "quadrupole_coupling_size_MHz": 3.01, "highest_NQR_line_MHz": 0.62}, "W1": {"Vzz_1e21_V_per_m2": -5.27, "asymmetry": 0.09}, "W2": {"Vzz_1e21_V_per_m2": 2.27, "asymmetry": 0.0}}}, "ground_state": {"method": "r²SCAN", "program": "dft", "energy_above_hull_meV_per_atom": 38, "magnetic_order": "antiferromagnetic"}, "notes_on_the_results": {"notes": ["By Löwdin's projections, V1's d orbitals hold 4.02 electrons, and dxy + dx²−y² − (dxz + dyz)/2 − dz² is −0.24, with z along the axis of Vzz; V2's d orbitals hold 3.90 electrons, and dxy + dx²−y² − (dxz + dyz)/2 − dz² is −0.24, with z along the axis of Vzz; V3's d orbitals hold 4.04 electrons, and dxy + dx²−y² − (dxz + dyz)/2 − dz² is −0.18, with z along the axis of Vzz. These counts move charge from anions to cations, so they compare only between sites with like neighbours, and to about 0.03 electron. A positive imbalance makes Vzz more positive, but uneven p orbitals, which aren't counted, often outweigh it.", "At W1 and W2, a coarser mesh of k-points may change the gradient by up to a quarter, or by 0.04 × 10²¹ V/m² where it is small."]}, "run_times": {"this_property": ["r²SCAN single point with electric field gradients, 2 runs (26 atoms, spin-polarised): 68 s (162 k-points) and 88 s (270 k-points) on 16 vCPUs (AMD EPYC).", "r²SCAN single point (26 atoms, 256 k-points, spin-polarised): 2.2 min on 16 vCPUs (AMD EPYC).", "Together these used 78 vCPU-minutes."]}}